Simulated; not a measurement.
{"formula": "RbKPuCl6", "space_group": "P-31c", "property": "effective masses", "method": {"name": "r²SCAN+rVV10 without spin–orbit coupling or phonons, as the bare bands' conductivity masses, averaged over each edge's carriers at 300 K", "program": "The DFT code and BoltzTraP2 26.3.1"}, "notes": ["A carrier's mass is the harmonic mean over directions.", "The distance to the next band is the least at one k-point, among the states within 0.1 eV of the edge.", "The masses are averaged over magnetic domains.", "A density-of-states mass is that of one band with both spins which would hold as many carriers.", "The moments are held in their order, which a real crystal may have lost at 300 K. Another order, even of nearly the same energy, can halve or double a heavy mass.", "Values are capped at 50 mₑ. A heavier mass is only rough, and the interpolation's noise can make it far too light.", "In reality an actinide's 5f bands are much changed by spin–orbit coupling and by correlation, which are left out, so the figures for any edge that is made of them are only a rough guide.", "The remaining notes are on the crystal's structure and ground state.", "A partly filled 5f shell has several states in r²SCAN, and a calculation can end in one that is up to 0.1 eV per atom above the lowest, with another gap and another ranking of the magnetic orders.", "r²SCAN puts the filled 5f levels of plutonium too high and the empty ones too low, so the real gap may be much wider than r²SCAN's, as it was by 1.5 to 2 eV in our tests of three dioxides.", "r²SCAN+rVV10 can choose the wrong magnetic order, or give one to a crystal that really has none."], "caution": "Some of these results are doubtful; see the notes after them.", "structure": {"cell": {"a": 7.701, "c": 12.08}, "sites": [["Rb", "2b", 0, 0, 0], ["K", "2c", "1/3", "2/3", 0.25], ["Pu", "2d", "2/3", "1/3", 0.25], ["Cl", "12i", 0.0493, 0.3915, 0.6289]], "relaxed_in": "r²SCAN+rVV10", "starting_structure": "a calculated one from the Alexandria database"}, "values": {"electron_mass_mₑ": "over 50", "electron_masses_by_direction_mₑ": {"in the ab plane": "over 50", "along c": "over 50"}, "electron_density_of_states_mass_mₑ": 18, "effective_density_of_conduction_states_at_300_K_per_cm3": 2e+21, "conduction_bottom_at": "M", "distance_to_the_next_conduction_band_of_its_spin_eV": 0.0, "distance_to_the_conduction_bottom_of_the_other_spin_eV": 1.02, "hole_mass_mₑ": 14, "hole_masses_by_direction_mₑ": {"in the ab plane": 19, "along c": 8.6}, "hole_density_of_states_mass_mₑ": 6.3, "effective_density_of_valence_states_at_300_K_per_cm3": 3.9e+20, "valence_top_at": "Γ", "distance_to_the_next_valence_band_of_its_spin_eV": 0.0, "distance_to_the_valence_top_of_the_other_spin_eV": 0.71}, "ground_state": {"method": "r²SCAN+rVV10", "program": "dft", "energy_above_hull_meV_per_atom": 40, "magnetic_order": "ferromagnetic", "kind_of_order_is_decided_in_this_method": false}, "notes_on_the_results": {"notes": ["The conduction band comes within 0.02 eV of its bottom at Γ too.", "Electrons, whose edge lies at M: 150 mₑ in the ab plane and 430 along c, with a harmonic mean of 190. Their band comes within 0.02 eV of that edge at Γ, where the gap counts as direct. Their density-of-states mass, that of one band with both spins which would hold as many carriers as all their valleys do, is 18.4 mₑ. At the edge's own wavevector, the next band of its spin lies 0.01 eV higher. Among the states within 0.1 eV of the edge, that vertical distance falls to zero. The other spin's edge lies about 1.02 eV higher.", "The gap of these bands, 1.24 eV, is well under HSE06's, 2.88, so their edges may be other states than the real ones, or have other shapes.", "The interpolation failed our checks on a uniform k-mesh of 96 points, so these masses are from one of 256, with any finer points near the band edges.", "The remaining notes are on the crystal's structure and ground state.", "The ground state's moments on plutonium are the spins alone, without the orbital moments that spin–orbit coupling brings. The real moments on plutonium, and their order, may be quite different, or they may vanish.", "The magnetic order is undecided, since the lowest states are too close to rank with confidence.", "A distortion to a lower symmetry strains the crystal by up to 1.1% and shifts atoms by up to 0.04 Å, which is averaged out in the structure that is given.", "The magnetic order is in doubt, since the runs that ranked the orders may have filled the orbitals differently."], "on_the_method": {"known_error": "We have no test on magnets or on bands as narrow as its electrons' and holes', whose masses depend strongly on the functional, and whose real carriers often hop as small polarons."}}, "run_times": {"this_property": ["r²SCAN+rVV10 single point with band energies, 11 runs (18 atoms, 60 k-points, spin-polarised): from 71 s (bands at 1 k-point) to 6.0 min (bands at 320 k-points) on 16 vCPUs, summing to 35 min.", "BoltzTraP2, band interpolation and Boltzmann transport, 2 runs (18 atoms, 13 bands): 4 s (131 irreducible k-points) and 8 s (565 irreducible k-points) on 4 vCPUs (AMD EPYC).", "Together these used 9.4 vCPU-hours."]}}